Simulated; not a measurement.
{"property": "binding of a point defect to a dislocation", "host": "ZnO", "host_structure": "wurtzite", "dislocation": "threading screw (c-type) dislocation", "burgers_vector": "[0001], 5.21 Å long", "line": "[0001]", "form": "a bonding from a further search", "defect": "interstitial Na", "series": ["Interstitials at the threading screw (c-type) dislocation in ZnO, by defect", "Interstitial Na at the dislocations of ZnO, by dislocation"], "definition": "The defect's energy in the perfect crystal less that at its best place found at the core, each over the same cell without it, so that a positive value means attraction. The defect is defined by the atoms added and removed, and may take any shape. The main value has the Fermi level at the middle of each method's own gap, and on each side the charge that HSE06 makes stable there, among those found. The cores' own bands keep their filling.", "cell": "A periodic cell of 672 atoms, 10.4 Å long along the line, has two straight dislocations of opposite sign. Each lies 19 Å from the nearest other, and the cell was strained to cancel its mean stress, except along the line. One dislocation takes the defect.", "method": "Plane-wave PAW DFT in our DFT code, at 0 K, with no vibrations or spin–orbit coupling. Every run has a cutoff of 330 eV (the middle of its fade, and below the program's default for many elements) and Gaussian smearing of 0.01 eV. r²SCAN relaxed the structures, at its own lattice. The values in HSE06 and a dielectric-dependent r²SCAN hybrid (23.0% exact exchange, which is 1/ε∞ in r²SCAN) are single points on those. Each supercell's energy follows our DFT code's search for lower electronic states, magnetic ones included. The reference is a perfect supercell of 672 atoms with the same length along the line. Forces are under 0.02 eV/Å, at the k-point (¼, ¼, ¼). Charged cells have Kumagai and Oba's correction, with r²SCAN's static permittivity (a mean of 9.1), and the two cells are aligned by the potential at the atoms farthest from the cores. A charge counts only where our own test finds its carriers bound to the defect, and not spread through the cell or along a core. A carrier that only a hybrid's own relaxation would trap is missed.", "search": "At the core the learned potential PET-MAD made 96 relaxations, from unlike hollows and other places and from random leaps. At each charge of the main search another learned potential relaxed 76 starts. In 152 more in all, the interstitial had changed places with a near atom. DFT relaxed 17 structures: the lowest of those, and at other charges its own lowest and some with a bond opened. The perfect crystal was searched likewise, with 4 in DFT.", "known_errors": "This kind of calculation missed its small check against measurements. In Si, r²SCAN binds neutral O 44% and neutral B 90% more strongly than measured, and neutral Au 53% more weakly, though measurements average over sites. A weaker check of sites, mostly against images of nitride alloys, passed with 9 of 10: in eight cases in GaN, AlN and diamond (four from one experiment) r²SCAN puts the solute on the observed side of the core, as its size alone would, and in GaN it picks the dislocation that gathers more Al, but not the one that gathers more Mg. Binding energies in other hosts, and the charge levels, are unchecked. In 15 repeats, a cell with 1.8 times the atoms changed r²SCAN's binding by 0.025 eV (3%) on average, and by up to 0.08 eV (20%) for a charged dopant in GaAs. In 5, a longer line changed it by 0.016 eV (1%) on average. In 29 random cases, two searches from different seeds, one twice as wide and neither with exchanges of atoms, gave main values within 0.05 eV in 25. For a vacancy and an interstitial in SiC they differed by 0.6 and 0.7 eV (19 and 66%). In 6 cases the energy at some charge differed by over 0.1 eV, so the other charges and the levels are less sure. On 67 bindings in 14 semiconductors, r²SCAN in VASP differed by 0.024 eV (2%) on average, and at most by 0.18 eV (43%), for Cu in InP. That leaves out five in which VASP ended in another spin state, and those in which it gave no value. In 58 tests of r²SCAN, PBEsol and RPBE on small cells, these settings gave forces within 0.5% of those at 600 eV with the default cores.", "doubts": ["Some of these results are doubtful; see the notes after them."], "charge": {"at_the_core": 1, "in_the_perfect_crystal": 1}, "binding_energy_eV": {"r²SCAN": 2.01, "HSE06": 2.02, "dielectric-dependent r²SCAN hybrid": 2.13}, "agreement": "All find attraction. They span 0.12 eV, or 6% of their mean size.", "by_charge": {"+3": {"r²SCAN at the core": "leaves holes in a band", "r²SCAN in the perfect crystal": "not calculated"}, "+1": {"r²SCAN at the core": "4 O + 1 Zn at 2.19–2.66 Å, 0.0 μB", "r²SCAN in the perfect crystal": "6 O + 6 Zn at 2.15–2.65 Å, 0.0 μB", "binding_eV": {"r²SCAN": 2.01, "HSE06": 2.02}}, "0": {"r²SCAN at the core": "4 O + 1 Zn at 2.19–2.66 Å, 1.0 μB, but not stable while the clean core is neutral, so the core itself may hold these carriers", "r²SCAN in the perfect crystal": "leaves electrons in a band"}, "−1": {"r²SCAN at the core": "4 O + 1 Zn at 2.19–2.66 Å, 0.0 μB, but not stable while the clean core is neutral, so the core itself may hold these carriers", "r²SCAN in the perfect crystal": "not calculated"}, "−3": {"r²SCAN at the core": "leaves electrons in a band", "r²SCAN in the perfect crystal": "not calculated"}}, "charge_levels": {"about": "Transitions between the charges that count, in eV above the perfect crystal's valence edge, so with no shallow, hydrogen-like ones. HSE06 has only the charges that r²SCAN makes stable in or near its gap, at the core or in the crystal. The core's are given only within the window in which the clean core stays neutral, as judged by the clean array's bands and by opening or forming a bond to trap two carriers, with like trials of one. Here it's narrowed by a deeper trap, which separate runs found by relaxing a guest's charged form without the guest.", "r²SCAN": {"crystal's_gap": 1.26, "in_the_perfect_crystal": "none found", "window": [0.1, 1.17], "at_the_core": "none found", "binding_eV_with_the_Fermi_level_at_the_window's_ends": [2.01, 2.01]}, "HSE06": {"crystal's_gap": 2.54, "in_the_perfect_crystal": "none found", "window": [0.81, 2.42], "at_the_core": "none found", "binding_eV_with_the_Fermi_level_at_the_window's_ends": [2.02, 2.02]}}, "by_place": {"about": "r²SCAN's binding at each unlike place that it relaxed, with the charge +1 there and in the perfect crystal.", "columns": ["x from the core's middle (Å)", "y", "the clean site's volume (% over the crystal's)", "nearest atoms", "binding (eV)"], "rows": [[-0.3, -1.0, 4.8, "4 O + 1 Zn at 2.19–2.66 Å", 2.01], [-0.1, 0.5, 4.9, "3 O at 2.19–2.23 Å", 1.92], [-1.3, 2.0, 4.0, "3 O at 2.19–2.26 Å", 1.92], [0.7, 0.4, 4.8, "4 O at 2.11–2.46 Å", 1.62]]}, "structures_in_r²SCAN": {"about": "Of the main states. Atoms are given in Å from the guest, with z along the line, and at the core y normal to {1-100}. The crystal's nearest neighbours are 1.97 Å apart. An interstitial's clean site is the six nearest atoms of the clean cell. A Löwdin charge depends on its basis, and suits only a comparison of the two places.", "clean_core": {"period_ang": 10.42, "in_10.42_ang_of_line": {"rings_of_3_4_5_or_7_atoms": {"4": 4}, "atoms_without_their_four_usual_neighbours": {"O bonded to 3 Zn": 2, "Zn bonded to 3 O": 2}}, "shortest_and_longest_bonds_ang": {"Zn–O": [1.87, 2.15]}, "least_and_greatest_bond_angle_deg": [79, 162]}, "at_the_core": {"ang_from_the_core's_middle": 1.1, "clean_site's_Voronoi_volume_percent_over_the_crystal's": 4.8, "electron's_potential_energy_at_the_clean_site_over_the_far_atoms'_eV": -0.16, "nearest_atoms": "4 O + 1 Zn at 2.19–2.66 Å", "host_atoms_that_moved_over_0.3_bonds": 3, "Lowdin_charge_e": 0.68, "moment_added_to_the_cell_muB": 0.0, "charge_correction_eV": 0.05, "atoms": ["Na 0.00 0.00 0.00", "O 1.95 -0.82 -0.57", "O 0.90 1.92 0.73", "O -1.33 -0.91 -1.61", "O 0.29 -0.18 2.47", "Zn -1.54 -0.94 1.96", "Zn 0.51 2.56 -0.96", "O -2.78 0.01 0.68", "Zn -1.40 -2.65 -0.74", "Zn 0.71 1.61 2.58", "Zn 1.72 -0.78 -2.53", "Zn -2.93 0.14 -1.38", "O -1.30 -2.73 1.26", "Zn 1.85 -2.71 -0.16", "O -1.46 2.93 -0.38", "Zn 3.36 0.10 0.46", "Zn -2.84 2.00 0.71", "Zn 2.11 -1.04 2.65"]}, "in_the_perfect_crystal": {"nearest_atoms": "6 O + 6 Zn at 2.15–2.65 Å", "host_atoms_that_moved_over_0.3_bonds": 0, "Lowdin_charge_e": 0.68, "moment_added_to_the_cell_muB": 0.0, "charge_correction_eV": 0.06, "atoms": ["Na 0.00 0.00 0.00", "O 1.62 -0.94 1.07", "O 0.00 1.87 1.07", "O -1.62 -0.94 1.07", "O 1.57 0.90 -1.46", "O 0.00 -1.81 -1.46", "O -1.57 0.90 -1.46", "Zn 0.00 2.13 -1.01", "Zn -1.84 -1.06 -1.00", "Zn 1.84 -1.06 -1.01", "Zn 1.69 0.97 1.80", "Zn -1.69 0.97 1.80", "Zn 0.00 -1.95 1.80"]}}, "notes_on_the_results": {"doubts": ["Atoms over two bonds from the defect moved by up to 0.9 Å, so the core has shifted or been rebuilt, and the value holds for one defect in each 10 Å of line."]}, "run_times": ["r²SCAN relaxation of the host alone in the dipole's cell, with a search for lower electronic states, in our DFT code (672 atoms): 1,068 s on 32 vCPUs (AMD EPYC).", "a search of a defect's sites and shapes, with the learned potential PET-MAD, 2 runs (672 atoms): 539 to 985 s each on 16 vCPUs (Intel Xeon).", "r²SCAN relaxation of the defect in the dipole's cell, with a search for lower electronic states, in our DFT code, 17 runs (673 atoms): 40 to 318 s each on one H100.", "relaxations with a learned potential, and not DFT, 13 runs (673 atoms): 8 to 55 s each on one shared H100.", "r²SCAN relaxation of the host after the guest has left, in the dipole's cell, with a search for lower electronic states, in our DFT code, 4 runs (672 atoms): 42 to 49 s each on one H100.", "HSE06 single point of the defect in the dipole's cell, with a search for lower electronic states, in our DFT code, 3 runs (673 atoms): 86 to 551 s each on one H100.", "HSE06 single point of the host alone in the dipole's cell, with a search for lower electronic states, in our DFT code (672 atoms): 81 s on one H200.", "r²SCAN relaxation of carriers that the clean core traps, in the dipole's cell, with a search for lower electronic states, in our DFT code, 2 runs (672 atoms): 901 to 4,729 s each on 32 vCPUs (AMD EPYC).", "r²SCAN relaxation of carriers that the clean core traps, in the dipole's cell, with a search for lower electronic states, in our DFT code, 7 runs (672 atoms): 38 to 135 s each on one H100.", "HSE06 single point of carriers that the clean core traps, in the dipole's cell, with a search for lower electronic states, in our DFT code (672 atoms): 85 s on one H100.", "dielectric-dependent r²SCAN hybrid single point of the defect in the dipole's cell, with a search for lower electronic states, in our DFT code (673 atoms): 113 s on one H100.", "dielectric-dependent r²SCAN hybrid single point of the host alone in the dipole's cell, with a search for lower electronic states, in our DFT code (672 atoms): 113 s on one H100.", "r²SCAN relaxation of the host alone in the perfect supercell, with a search for lower electronic states, in our DFT code (672 atoms): 620 s on 32 vCPUs (AMD EPYC).", "r²SCAN relaxation of the defect in the perfect supercell, with a search for lower electronic states, in our DFT code, 4 runs (673 atoms): 42 to 44 s each on one H100.", "HSE06 single point of the defect in the perfect supercell, with a search for lower electronic states, in our DFT code (673 atoms): 85 s on one H100.", "HSE06 single point of the host alone in the perfect supercell, with a search for lower electronic states, in our DFT code (672 atoms): 86 s on one H200.", "dielectric-dependent r²SCAN hybrid single point of the defect in the perfect supercell, with a search for lower electronic states, in our DFT code (673 atoms): 122 s on one H100.", "dielectric-dependent r²SCAN hybrid single point of the host alone in the perfect supercell, with a search for lower electronic states, in our DFT code (672 atoms): 106 s on one H200."]}